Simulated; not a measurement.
{"formula": "LaRhZnGe2", "space_group": "I-4m2", "property": "Bader charges", "method": {"name": "r²SCAN, with Bader's analysis of the density", "program": "our DFT code", "known_error": "In our tests on over 100 crystals, our DFT code's and VASP's mean charges of an element differed by 0.01 e in the median, and by about 0.3 e at most, in perchlorates, where our DFT code's match a calculation with all the electrons."}, "notes": ["A Bader charge is not an oxidation state: in a salt it's usually smaller, and in an alloy it also counts how the atoms share the space.", "Our own script averages the atoms' charges, and gives any maximum of the density on a bond between two like atoms of a non-metal or metalloid to those atoms.", "Electrons between the atoms, as in an electride, count as an atom's unless the density has a maximum there."], "values": {"mean_charges_e": {"La": 1.52, "Rh": -0.75, "Zn": 0.24, "Ge": -0.5}, "mean_basin_volumes_Å3": {"La": 21.7, "Rh": 20.3, "Zn": 13.9, "Ge": 19.4}}, "structure": {"cell": {"a": 4.21, "c": 10.697}, "sites": [["La", "2a", 0, 0, 0], ["Rh", "2c", 0, 0.5, 0.25], ["Zn", "2d", 0, 0.5, 0.75], ["Ge", "4e", 0, 0, 0.3787]], "relaxed_in": "r²SCAN", "starting_structure": "a calculated one from the Alexandria database"}, "ground_state": {"method": "r²SCAN", "program": "our DFT code", "energy_above_hull_meV_per_atom": 38, "magnetic_order": "none"}, "run_times": {"this_property": ["Our DFT code, r²SCAN single point with Bader charges (5 atoms, 864 k-points): 45 s on 4 vCPUs (Intel Xeon)."]}}